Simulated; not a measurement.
{"formula": "RhIrZnGe", "space_group": "F-43m", "property": "relaxed structure and formation energy", "method": {"name": "r²SCAN", "program": "our DFT code", "known_error": "On alloys and other crystals with few anions or none in our tests, it missed measured formation enthalpies by 0.05 eV per atom and volumes by 1.5% on average. Its competing phases and elements may have used any of our builds. Put on one zero, their energies agreed within 0.13 meV per atom in nine of ten, but about one magnetic run in fifty ended in another state."}, "notes": ["A learned potential took the relaxation's first steps, and DFT finished it. No distortion of lower symmetry was looked for, except any that an order of spins or orbitals brings, so the crystal may be unstable against one.", "The values with spin–orbit coupling rest on a further run, with no atom moved. All the others leave it out. In our tests on six compounds, our DFT code and VASP differed by 0.01 eV per atom on average in the coupling's effect on the formation energy.", "The hull is built from a list of measured and predicted phases of these elements, in the same method. Most of those were relaxed by a learned potential and then loosely by DFT, which in a few left the potential's cell as it was.", "In our tests the cohesive energies of 22 transition metals missed by 0.4 eV per atom on average, and a compound carries its elements' errors in proportion.", "The states at the Fermi level are averaged over about 0.1 eV.", "The formation energy is relative to fcc Rh, fcc Ir, hcp Zn and diamond Ge.", "Our list of phases has no other structure of this formula, so none was compared."], "values": {"formation_energy_eV_per_atom": -0.365, "energy_above_hull_meV_per_atom": 74, "cohesive_energy_eV_per_atom": 4.84, "band_gap_eV": 0.0, "states_at_fermi_level_per_eV_per_atom": 0.44, "unenhanced_sommerfeld_coefficient_mJ_per_K2_per_mol_of_atoms": 1.04, "density_g_per_cm3": 13.19, "volume_Å3_per_atom": 13.63, "magnetic_order": "none", "formation_energy_with_spin_orbit_eV_per_atom": -0.351, "band_gap_with_spin_orbit_eV": 0.0, "states_at_fermi_level_with_spin_orbit_per_eV_per_atom": 0.46, "dimensions_of_bonding": 3, "is_polar": false, "nearest_neighbours_Å": {"Ir–Zn": 2.61, "Rh–Ge": 2.61, "Rh–Zn": 2.61}, "neighbours": {"Rh": "4 Zn at 2.61 Å, 4 Ge at 2.61 Å and 6 Ir at 3.01 Å", "Ir": "4 Zn at 2.61 Å, 4 Ge at 2.61 Å and 6 Rh at 3.01 Å", "Zn": "4 Rh at 2.61 Å, 4 Ir at 2.61 Å and 6 Ge at 3.01 Å", "Ge": "4 Rh at 2.61 Å, 4 Ir at 2.61 Å and 6 Zn at 3.01 Å"}, "lowest_mixture_of_other_formulas": [{"formula": "Rh3Zn2Ge", "space_group": "P-3m1", "share_of_atoms": 0.5, "formation_energy_eV_per_atom": -0.575, "structure_is_by_analogy": true}, {"formula": "IrGe", "space_group": "Pnma", "share_of_atoms": 0.333, "formation_energy_eV_per_atom": -0.335, "structure_is_from": "the Materials Project"}, {"formula": "IrZn", "space_group": "C2/m", "share_of_atoms": 0.167, "formation_energy_eV_per_atom": -0.24, "structure_is_from": "OQMD"}], "energy_above_that_mixture_meV_per_atom": 74}, "structure": {"cell": {"a": 6.019}, "sites": [["Rh", "4a", 0, 0, 0], ["Ir", "4b", 0.5, 0.5, 0.5], ["Zn", "4c", 0.25, 0.25, 0.25], ["Ge", "4d", 0.75, 0.75, 0.75]], "relaxed_in": "r²SCAN", "before_relaxation": {"source": "a calculated one from the Alexandria database", "space_group": "F-43m", "cell": {"a": 6.085}, "sites": [["Rh", "4a", 0, 0, 0], ["Ir", "4b", 0.5, 0.5, 0.5], ["Zn", "4c", 0.25, 0.25, 0.25], ["Ge", "4d", 0.75, 0.75, 0.75]]}}, "notes_on_the_results": {"notes": ["No lower state came from starting with parallel or opposed spins."]}, "run_times": {"relaxation_and_ground_state": ["The learned potential PET-MAD, first guess at the structure, which DFT may not use (4 atoms): 12 s on 4 vCPUs (Intel Xeon).", "Our DFT code, r²SCAN single point, 7 runs: from 5 s (4 atoms, 8×8×8 k-mesh, light settings) to 14 s (8 atoms, 256 k-points, spin-polarised, light settings) on 4 vCPUs (AMD EPYC), summing to 54 s.", "Our DFT code, r²SCAN relaxation, 2 runs (4 atoms, 4 steps): 5 s (9×9×9 k-mesh) and 14 s (16×16×16 k-mesh) on 4 vCPUs (AMD EPYC).", "Our DFT code, r²SCAN single point with band energies (4 atoms, 9×9×9 k-mesh, bands at 145 k-points): 9 s on 4 vCPUs (AMD EPYC).", "Our DFT code, r²SCAN single point with density of states (4 atoms, 14×14×14 k-mesh): 12 s on 4 vCPUs (AMD EPYC).", "Our DFT code, r²SCAN+SOC single point with density of states (4 atoms, 14×14×14 k-mesh): 10 s on 16 vCPUs (AMD EPYC).", "Together these used 9.7 vCPU-minutes."]}}